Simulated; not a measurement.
{"formula": "Ti4Cr2In5", "space_group": "P2/m", "property": "Bader charges", "method": {"name": "r²SCAN, with Bader's analysis of the density", "program": "our DFT code", "known_error": "In our tests on over 100 crystals, our DFT code's and VASP's mean charges of an element differed by 0.01 e in the median, and by about 0.3 e at most, in perchlorates, where our DFT code's match a calculation with all the electrons."}, "notes": ["Sites are numbered by element in the order of the structure's list, and are given only where an element's atoms differ by 0.05 e or more.", "A Bader charge is not an oxidation state: in a salt it's usually smaller, and in an alloy it also counts how the atoms share the space.", "Our own script averages the atoms' charges, and gives any maximum of the density on a bond between two like atoms of a non-metal or metalloid to those atoms.", "Electrons between the atoms, as in an electride, count as an atom's unless the density has a maximum there.", "The remaining notes are on the crystal's structure and ground state.", "r²SCAN puts the magnetic metals Cr, Fe and Co too low in energy beside many of their compounds, so one that has been made can seem unstable, most of all where that element is among its competing phases.", "r²SCAN can give a metal moments that are too large, or that the real one lacks, and can choose the wrong order."], "structure": {"cell": {"a": 7.527, "b": 3.051, "c": 9.125, "beta": 94.19}, "sites": [["Ti", "2m", 0.2921, 0, 0.5706], ["Ti", "2m", 0.3004, 0, 0.1476], ["Cr", "2n", 0.4196, 0.5, 0.3646], ["In", "1b", 0, 0.5, 0], ["In", "2n", 0.0418, 0.5, 0.3367], ["In", "2n", 0.3551, 0.5, 0.8638]], "relaxed_in": "r²SCAN", "starting_structure": "a calculated one from the Alexandria database"}, "values": {"mean_charges_e": {"Ti": 1.02, "Cr": -0.77, "In": -0.51}, "charges_of_unlike_sites_e": {"In1": -0.43, "In2": -0.51, "In3": -0.54}, "mean_basin_volumes_Å3": {"Ti": 12.8, "Cr": 17.6, "In": 24.6}}, "ground_state": {"method": "r²SCAN", "program": "our DFT code", "energy_above_hull_meV_per_atom": 111, "magnetic_order": "antiferromagnetic"}, "run_times": {"this_property": ["Our DFT code, r²SCAN single point with Bader charges (22 atoms, 220 k-points, spin-polarised): 2.9 min on 16 vCPUs (Intel Xeon)."]}}